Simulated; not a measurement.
{"formula": "CaIrCl6", "space_group": "C2/m", "property": "a calculation that gave no result", "of": {"calculation": "magnetocrystalline anisotropy", "settings": {"functional": "r2SCAN", "self-consistent": false}}, "method": {"name": "magnetocrystalline anisotropy, for the crystal as relaxed in r²SCAN+rVV10", "program": "dft"}, "notes": ["The remaining notes are on the crystal's structure and ground state.", "Without a U, the gap in r²SCAN+rVV10 of a compound with moments on an open d shell can be several times too narrow.", "The magnetic orders were compared without spin–orbit coupling, which is strong on Ir, and can change which is lowest.", "r²SCAN+rVV10 can choose the wrong magnetic order, or give one to a crystal that really has none."], "caution": "The crystal's structure or ground state is in some doubt; see the notes after the results.", "structure": {"cell": {"a": 7.726, "b": 9.499, "c": 6.722, "beta": 114.44}, "sites": [["Ca", "2a", 0, 0, 0], ["Ir", "2c", 0, 0, 0.5], ["Cl", "4i", 0.2697, 0, 0.4343], ["Cl", "8j", 0.132, 0.1733, 0.7694]], "relaxed_in": "r²SCAN+rVV10", "starting_structure": "a calculated one from the Alexandria database"}, "ground_state": {"method": "r²SCAN+rVV10", "program": "dft", "energy_above_hull_meV_per_atom": 62, "magnetic_order": "antiferromagnetic", "kind_of_order_is_decided_in_this_method": false}, "notes_on_the_results": {"notes": ["The anisotropy is not settled, since second variation couldn't be solved, and self-consistent runs alone aren't made for an order of so low a symmetry. The finest k-mesh has 36 points, with a smearing of 0.05 eV.", "The remaining notes are on the crystal's structure and ground state.", "The magnetic order is undecided, since the lowest states are too close to rank with confidence.", "The gap depends on the order: in r²SCAN+rVV10 and on the same k-points, another state, with a net moment of 1.0 μB per formula unit, has a gap that is 0.16 eV narrower."]}, "run_times": {"this_calculation": ["r²SCAN single point with force-theorem magnetic anisotropy, stopped by an error (16 atoms, 36 k-points, spin-polarised): 69 s on 16 vCPUs (Intel Xeon).", "r²SCAN single point (16 atoms, 36 k-points, spin-polarised): 58 s on 4 vCPUs (Intel Xeon).", "pymatgen, Ewald sums of magnetic dipoles: 2 s on 4 vCPUs (AMD EPYC).", "Together these used 22 vCPU-minutes."]}}